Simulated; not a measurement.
{"formula": "Yb2MnSe4", "space_group": "Fd-3m", "property": "plasma frequency and Fermi velocity", "method": {"name": "r²SCAN+rVV10", "program": "The DFT code and BoltzTraP2 26.3.1", "known_error": "In our tests on 28 metals, its plasma frequencies missed the measured ones by 13% in the median and were mostly too high, most of all in the magnets Fe and FeSn, at 1.7 and 2.6 times the measured."}, "notes": ["BoltzTraP2 interpolated the bands from 189 irreducible k-points. The sums over the Fermi surface are at 300 K, without spin–orbit coupling, averaged over magnetic domains. The plasma frequency is Drude's, unscreened. All electrons are taken to have one mean free path λ, which isn't calculated. Correlations that make electrons heavier are left out.", "These are the figures of the magnetic order that is given, and can change much with that order.", "The remaining notes are on the crystal's structure and ground state.", "r²SCAN binds trivalent Yb too weakly, by about 0.6 eV for each Yb atom beyond its usual error, and divalent YbCl₂ by 0.4, in our tests against measurement. It also puts Yb's filled 4f levels too high, which narrows the gap of a compound of divalent Yb or closes it.", "r²SCAN+rVV10 can give a metal moments that are too large, or that the real one lacks, and can choose the wrong order."], "caution": "The crystal's structure or ground state is in some doubt; see the notes after the results.", "structure": {"origin_choice": 2, "cell": {"a": 11.393}, "sites": [["Yb", "16c", 0, 0, 0], ["Mn", "8b", 0.375, 0.375, 0.375], ["Se", "32e", 0.2475, 0.2475, 0.2475]], "relaxed_in": "r²SCAN+rVV10", "starting_structure": "a calculated one from the Materials Project"}, "values": {"plasma_frequency_eV": 0.86, "rms_fermi_velocity_1e5_m_per_s": 1.12, "resistivity_times_mean_free_path_1e-16_ohm_m2": 95.7, "spin_polarisation_of_current_percent": 70}, "ground_state": {"method": "r²SCAN+rVV10", "program": "dft", "energy_above_hull_meV_per_atom": 76, "magnetic_order": "ferrimagnetic"}, "notes_on_the_results": {"notes": ["The mean plasma frequency is 0.79 eV for the majority spin and 0.33 eV for the minority spin, which add in squares. In these sums the two spins have 0.32 and 0.27 states per eV and atom, with root-mean-square velocities of 1.40 and 0.64 × 10⁵ m/s. With one relaxation time, the current's spin polarisation is 70%, in favour of the majority spin.", "The remaining notes are on the crystal's structure and ground state.", "With an open 4f shell on Yb, the crystal may really have a gap: in our tests r²SCAN left none in NaYbS₂, to which HSE06 gave 2.2 eV.", "Spin–orbit coupling takes the ground state's density of states at the Fermi level from 0.58 to 0.74 per eV per atom. So large a change may come from a sharp peak, and is then unreliable."]}, "run_times": {"this_property": ["r²SCAN+rVV10 single point with band energies, 5 runs (14 atoms, 6×6×6 k-mesh, spin-polarised): from 29 s (bands at 32 k-points) to 77 s (bands at 320 k-points) on 16 vCPUs (AMD EPYC), summing to 4.5 min.", "BoltzTraP2, band interpolation and Boltzmann transport, 3 runs (14 atoms, 14 bands): from 3 s (32 irreducible k-points) to 3 s (189 irreducible k-points) on 4 vCPUs, summing to 9 s.", "Together these used 72 vCPU-minutes."]}}